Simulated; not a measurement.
{"formula": "BaIn2Se2S2", "space_group": "Cccm", "property": "dielectric response", "method": {"name": "r²SCAN perturbation theory for the field, and r²SCAN+rVV10 finite displacements for the vibrations, at 0 K", "program": "dft", "known_error": "In our tests against measurements, in r²SCAN, electronic permittivities of main-group and closed-shell compounds were typically 4% too high (65 crystals), and static ones under 20 were 4% off (85, mostly measured at room temperature)."}, "notes": ["The indices and the reflectance, at normal incidence, hold well below the gap and above the vibrations, and the polarisability is by Clausius and Mossotti's relation. A single permittivity is a mean over directions, and the single index and the reflectance follow from the mean electronic permittivity. The principal indices are listed lowest first, and the birefringence is their spread.", "Tensors have x along a and y in the plane of a and b, and a Born tensor is that of the atom at its site's listed position, with a row for each direction of the field.", "The listed frequencies are harmonic, at Γ and transverse, with each degenerate set given once. Stability away from Γ wasn't calculated.", "The remaining notes are on the crystal's structure and ground state.", "The gap in r²SCAN+rVV10 is typically 20 to 30% too narrow, by our tests."], "structure": {"cell": {"a": 6.68, "b": 11.146, "c": 11.118}, "sites": [["Ba", "4a", 0, 0, 0.25], ["In", "8l", 0.0035, 0.2711, 0], ["Se", "8k", 0.25, 0.25, 0.3236], ["S", "8l", 0.2212, 0.0834, 0]], "relaxed_in": "r²SCAN+rVV10", "starting_structure": "a calculated one, made by putting other elements into a structure from the Materials Project or the Crystallography Open Database and relaxing it with the learned potential PET-OMat"}, "values": {"static_permittivity": 9.19, "electronic_permittivity": 5.31, "ionic_permittivity": 3.87, "refractive_index": 2.3, "principal_refractive_indices": [2.155, 2.265, 2.483], "birefringence": 0.327, "reflectance_below_the_gap": 0.156, "electronic_polarisability_Å3_per_formula_unit": 29.1, "static_permittivity_tensor": [[10.5, 0, 0], [0, 8.08, 0], [0, 0, 8.95]], "electronic_permittivity_tensor": [[6.16, 0, 0], [0, 4.65, 0], [0, 0, 5.13]], "born_charges_e": [{"site": "Ba", "mean": 2.67, "tensor": [[2.05, 0, 0], [0, 3.03, 0], [0, 0, 2.94]]}, {"site": "In", "mean": 2.73, "tensor": [[3.7, 0.18, 0], [0, 2.07, 0], [0, 0, 2.42]]}, {"site": "Se", "mean": -1.91, "tensor": [[-2.18, -0.27, 0], [-0.35, -1.45, 0], [0, 0, -2.1]]}, {"site": "S", "mean": -2.16, "tensor": [[-2.54, -0.11, 0], [-0.23, -2.14, 0], [0, 0, -1.79]]}], "infrared_active_frequencies_cm-1": [47, 50, 62, 82, 87, 124, 129, 174, 176, 184, 205, 239, 239, 302, 303], "permittivity_that_each_adds": [0.12, 0.05, 0.15, 0.18, 0.08, 0.05, 0.54, 0.8, 0.59, 0.07, 0.29, 0.38, 0.11, 0.24, 0.21], "other_optical_frequencies_cm-1": [41, 48, 50, 58, 68, 74, 78, 100, 113, 122, 139, 141, 156, 158, 173, 177, 185, 220, 224, 238, 250, 251, 337, 342], "highest_polar_longitudinal_frequency_cm-1": 328}, "ground_state": {"method": "r²SCAN+rVV10", "program": "dft", "energy_above_hull_meV_per_atom": 13, "magnetic_order": "none"}, "notes_on_the_results": {"notes": ["Of the 3.87 that the ions add to the mean permittivity, 0.80 comes from the vibration at 174 cm⁻¹ (kinetic energy 85% S), 0.59 from that at 176 cm⁻¹ (66% Se and 30% In) and 0.54 from that at 129 cm⁻¹ (61% Se and 30% Ba). The lowest vibration that adds 0.1 or more is at 47 cm⁻¹ (58% In, 30% Se and 12% S), and adds 0.12. The polar vibrations' mean frequency, weighted by what each adds and taken over inverse squares, is 123 cm⁻¹.", "The lowest optical vibration's kinetic energy is 67% Ba and 26% Se, and the highest one's 85% S and 14% In.", "The structure's symmetry forbids piezoelectricity."]}, "run_times": {"this_property": ["r²SCAN+rVV10 finite-difference Γ-point phonons with their ground state (14 atoms, 48 k-points): 1.8 min on 16 vCPUs (Intel Xeon).", "r²SCAN DFPT permittivity and Born charges with their ground state (14 atoms, 48 k-points, further k-points of its own for the field's response): 40 s on 16 vCPUs (AMD EPYC).", "Together these used 40 vCPU-minutes."]}}